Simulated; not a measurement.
{"formula": "Sn", "space_group": "I4_1/amd", "property": "phonon-limited electrical resistivity", "method": {"name": "Harmonic phonons and their coupling to the electrons by linear response in PBEsol, with spin–orbit coupling, and then the Boltzmann equation, whose result our own script scales to the converged plasma energy", "program": "dft", "known_error": "In our tests on 16 heavy metals it gave 0.6 to 1.3 times the measured resistivities, and typically 0.85 times."}, "notes": ["The mesh of phonons stands for a supercell 15 Å wide. The electrons' smearing of 0.4 eV, with which the phonons were calculated, can hide a weak charge-density wave.", "The resistivity that is given without an axis is the inverse of the conductivity's mean over directions, the mean free path is a mean too, and the plasma energy a root mean square.", "In our tests on 19 superconductors, which were without spin–orbit coupling, λ in PBEsol missed the value inferred from experiment by a factor of 1.4 on average.", "It's in PBEsol since the DFT code's linear response in r²SCAN doesn't take spin–orbit coupling.", "The remaining notes are on the crystal's structure and ground state.", "A real form can lie above another if it is made at high pressure or temperature. DFT can also misrank two forms, as r²SCAN puts rutile above anatase, and hcp Co above bcc.", "r²SCAN puts grey tin, the reference for Sn, about 0.1 eV per atom too far below white tin, the metal (against the real difference in Mehl et al., arXiv:2010.07168). So a metal's formation energy can be about 0.1 eV too high for each Sn atom, as our fit to measured intermetallics also finds, with a wide scatter. That changes its energy above the hull only where elemental Sn is a competing phase."], "caution": "Some of these results are doubtful; see the notes after them.", "values": {"resistivity_300K_microohm_cm": 10, "resistivity_by_axis_300K_microohm_cm": {"a": 9.0, "c": 14}, "resistivity_rise_300K_percent_per_K": 0.34, "resistivity_77K_microohm_cm": 2.2, "resistivity_of_8nm_wire_along_best_of_three_axes_300K_microohm_cm": 13, "current_weighted_mean_free_path_300K_nm": 9.0, "drude_lifetime_300K_fs": 5.9, "electronic_thermal_conductivity_by_wiedemann_franz_300K_W_per_m_K": 72, "plasma_energy_eV": 9.0, "root_mean_square_fermi_speed_1e6_m_per_s": 1.34, "states_of_both_spins_at_fermi_level_per_eV_per_atom": 0.47, "electron_phonon_coupling_lambda": 0.77, "transport_electron_phonon_coupling": 0.71, "phonon_energy_below_which_half_of_the_transport_coupling_lies_meV": 9.7}, "measured": ["The measured resistivity is 13.08 μΩ cm, along c, at 273 K, on a single crystal (assessed by Hall, NBS Technical Note 365, 1968).", "The measured resistivity is 9.01 μΩ cm, in the basal plane, at 273 K, on a single crystal (assessed by Hall, NBS Technical Note 365, 1968).", "A measured resistivity includes scattering by defects, and in a magnet by spins.", "Measured: electron–phonon coupling constant 0.6 (by McMillan's formula).", "Measured: electron–phonon coupling constant 0.72 (inversion of superconducting tunnelling spectra).", "Measured: resistivity 11 μΩ cm (white, 298 K).", "Measured: resistivity 13.1 μΩ cm (single crystal, along c, at normal temperature).", "Measured: resistivity 11.5 μΩ cm (β (white tin), tetragonal, 293 K).", "Measured: resistivity 9.9 μΩ cm (β, single crystal, in the basal plane, 298 K).", "Measured: resistivity 13.3 μΩ cm (tetragonal, along c, 298 K).", "Measured: resistivity 11.5 μΩ cm (body-centred tetragonal, 298 K).", "Measured: resistivity 9.9 μΩ cm (tetragonal, single crystal, in the basal plane, 293 K)."], "structure": {"origin_choice": 2, "cell": {"a": 5.881, "c": 3.19}, "sites": [["Sn", "4a", 0, 0.75, 0.125]], "relaxed_in": "r²SCAN", "starting_structure": "a measured one from the Crystallography Open Database"}, "ground_state": {"method": "r²SCAN", "program": "dft", "energy_above_hull_meV_per_atom": 126, "magnetic_order": "none"}, "notes_on_the_results": {"notes": ["The values aren't for the structure given, but for the one to which it relaxes again in PBEsol without spin–orbit coupling, where its volume is 2.5% smaller.", "In μΩ cm, the resistivity is 1207 times the transport coupling, λ_tr, over the square of the plasma energy in eV, times 0.99 for how fully 300 K excites the phonons, and times 0.98 for the rest: the current favours the states that scatter least, and the bands change within kT of the Fermi level. The rise with temperature and the value at 77 K are by Ziman's formula, which at 77 K lay 10 to 80% above the full Boltzmann equation in our tests.", "The wire is a square one along a, the best of three directions at right angles, whose walls scatter every electron diffusely.", "The mean free path isn't scaled to the converged plasma energy, and its convergence with the mesh for the Fermi surface wasn't checked. With an eighth of the points on the mesh for the Fermi surface, the resistivity comes out within 1%, and the wire's differs by 3%. The full mesh's density of states is within 3% of the converged one. A narrower mesh of phonons, which stands for a supercell 12 Å wide, gave a λ that differs by 1%. Plainly interpolated, some phonons would be imaginary, and only their correction on a finer mesh of k-points makes them real, so λ is rougher than usual.", "The remaining notes are on the crystal's structure and ground state.", "Another structure of this formula, a measured one (COD 9008568) in space group Fd-3m, lies 126 meV per atom below the crystal."]}, "run_times": {"this_property": ["PBEsol single point (2 atoms, 160 k-points): 1 s on 4 vCPUs (AMD EPYC).", "PBEsol relaxation, 2 runs (2 atoms, 5 steps): 15 s (2,048 k-points) and 28 s (4,320 k-points) on 4 vCPUs (Intel Xeon).", "PBEsol+SOC DFPT electron–phonon coupling with its ground state, Boltzmann resistivity and Eliashberg equations, 2 runs (2 atoms): 9.6 min (648 k-points, 24-point q-mesh, 17,496-point fine k- and q-mesh) and 14 min (1,215 k-points, 45-point q-mesh, 23,040-point fine k- and q-mesh) on 60 vCPUs.", "Together these used 24 vCPU-hours."]}}